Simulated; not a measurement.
{"formula": "CuTaN2", "space_group": "R-3m", "property": "large polarons", "method": {"name": "r²SCAN, by Fröhlich's model and Feynman's solution of it, from the band masses, the Born charges and the vibrations at Γ", "program": "dft", "known_error": "In our tests on six simple semiconductors and halides, the electrons' coupling lay within 20% of the value that follows from measurements in five (listed by Devreese, arXiv:cond-mat/0004497) and was half of it in CuCl (whose measured phonon we took from memory), and holes, edges of d or f bands and compounds of Pb, Bi or Po weren't tested."}, "notes": ["Spin–orbit coupling is left out. Where an edge is made of the levels of Ta, other than s levels, it can change that carrier's mass severalfold, and the other values change with the mass.", "Masses are in electron masses, at the polar phonons' energy from each band edge, and α is the Fröhlich coupling. The model leaves out short-range forces, which can trap a carrier whatever its α.", "Here k is in the reciprocal vectors of the cell that is given."], "caution": "Some of these results are doubtful; see the notes after them.", "values": {"electron_frohlich_coupling": null, "electron_polaron_binding_meV": null, "electron_polaron_mass_m_e": null, "hole_frohlich_coupling": 0.675, "hole_polaron_binding_meV": 35, "hole_polaron_mass_m_e": 0.43, "mean_longitudinal_polar_phonon_meV": 52}, "structure": {"cell": {"a": 3.139, "c": 17.389}, "sites": [["Cu", "3a", 0, 0, 0], ["Ta", "3b", 0, 0, 0.5], ["N", "6c", 0, 0, 0.1061]], "relaxed_in": "r²SCAN", "starting_structure": "a calculated one from the Materials Project"}, "ground_state": {"method": "r²SCAN", "program": "dft", "energy_above_hull_meV_per_atom": 149, "magnetic_order": "none"}, "notes_on_the_results": {"notes": ["ε∞ is 13.37 and ε₀ is 138, and 1/ε∞ − 1/ε₀, as a mean over directions, is 0.0650. The longitudinal polar modes that screen most lie between 37 and 83 meV.", "Electrons, at the zone-boundary point k = (0.5, 0, 0.5): the conductivity mass is 0.35, and α uses ⟨√m⟩² = 0.46. Summed over the polar modes, α is 0.74, and with a mean phonon of 51 meV the length √(ħ/2mω) is 12.8 Å. The polaron is bound by 38.2 meV, and its mass is 0.42. With the band's anisotropy, the coupling is taken to add to the polaron's mass as α = 0.92 would in a round band. By direction and band, the masses run from about 0.19 to 2.7 or more, so one mass stands for them only roughly. None of these numbers for the electrons counts as a value, since in r²SCAN another valley at a point near k = (0.37, 0, 1.34), or a flat stretch of the band, lies within 0.05 eV of their edge, and the model leaves that out.", "Holes, at the zone-boundary point k = (0, 0, 1.5): the conductivity mass is 0.38, and α uses ⟨√m⟩² = 0.38, over 2 bands. Summed over the polar modes, α is 0.68, and with a mean phonon of 51 meV the length √(ħ/2mω) is 13.9 Å. The polaron is bound by 34.9 meV, and its mass is 0.43.", "With so narrow a calculated gap, ε∞ and a light band's mass can be far off, and the polarons' values with them.", "The remaining notes are on the crystal's structure and ground state.", "At its size, the gap in r²SCAN is typically 20 to 40% too narrow, by our tests, and can be under half the real one."]}, "run_times": {"this_property": ["r²SCAN DFPT Γ-point phonons, permittivity and Born charges with their ground state (4 atoms, 500 k-points, 1,372-point k-mesh for the density and further k-points of its own for the field's response): 18 s on 16 vCPUs (AMD EPYC).", "r²SCAN single point with band energies, 5 runs (4 atoms, 500 k-points): from 4 s (bands at 11 k-points) to 7 s (bands at 98 k-points) on 4 vCPUs (AMD EPYC), summing to 27 s.", "Together these used 6.6 vCPU-minutes."]}}